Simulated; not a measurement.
{"formula": "C12H12Br3N2Sb", "space_group": "P-1", "property": "band gap", "method": {"name": "HSE06, without phonons or spin–orbit coupling, but for the values that name the coupling", "program": "dft", "known_error": "In our tests on 150 semiconductors to which it gave 1 to 4 eV, HSE06 missed the measured gap by 0.3 eV on average, and was up to about 1 eV too narrow in ionic ones."}, "notes": ["The change that spin–orbit coupling makes to the gap is from HSE06 made self-consistent with it.", "Coordinates of k are in the reciprocal axes of the conventional cell."], "structure": {"cell": {"a": 8.821, "b": 9.443, "c": 10.372, "alpha": 68.94, "beta": 70.04, "gamma": 79.62}, "sites": [["N", "2i", 0.1111, 0.1257, 0.2132], ["N", "2i", 0.2481, 0.243, 0.7341], ["H", "2i", 0.0328, 0.6894, 0.8691], ["H", "2i", 0.1014, 0.4294, 0.6594], ["H", "2i", 0.149, 0.5018, 0.1026], ["H", "2i", 0.2652, 0.9538, 0.2973], ["H", "2i", 0.2889, 0.6183, 0.6212], ["H", "2i", 0.2915, 0.491, 0.3693], ["H", "2i", 0.4062, 0.0694, 0.8105], ["H", "2i", 0.4134, 0.5498, 0.1039], ["H", "2i", 0.392, 0.7562, 0.2226], ["H", "2i", 0.4351, 0.3349, 0.3998], ["H", "2i", 0.4603, 0.1287, 0.2729], ["H", "2i", 0.4412, 0.6055, 0.8678], ["C", "2i", 0.0785, 0.2759, 0.1601], ["C", "2i", 0.18, 0.3809, 0.1444], ["C", "2i", 0.2148, 0.3932, 0.6847], ["C", "2i", 0.2463, 0.0758, 0.2515], ["C", "2i", 0.3213, 0.33, 0.1845], ["C", "2i", 0.3203, 0.4976, 0.663], ["C", "2i", 0.3536, 0.1737, 0.2382], ["C", "2i", 0.3865, 0.1919, 0.7673], ["C", "2i", 0.4149, 0.4475, 0.3253], ["C", "2i", 0.4342, 0.436, 0.1758], ["C", "2i", 0.4669, 0.4459, 0.693], ["C", "2i", 0.4977, 0.2891, 0.7485], ["Sb", "2i", 0.0655, 0.051, 0.7736], ["Br", "2i", 0.0252, 0.7514, 0.4424], ["Br", "2i", 0.203, 0.8176, 0.021], ["Br", "2i", 0.2965, 0.9269, 0.6016]], "relaxed_in": "r²SCAN+rVV10", "starting_structure": "a measured one from the Crystallography Open Database"}, "values": {"band_gap_eV": 3.36, "gap_type": "direct", "valence_top_at": "zone-boundary point k = (0.5, 0.5, 0)", "conduction_bottom_at": "zone-boundary point k = (0.5, 0.5, 0)", "least_direct_gap_eV": 3.36, "band_gap_with_spin_orbit_eV": 3.32, "least_direct_gap_with_spin_orbit_eV": 3.32}, "ground_state": {"method": "r²SCAN+rVV10", "program": "dft", "energy_above_hull_meV_per_atom": 186, "band_gap_eV": 2.67, "band_gap_with_spin_orbit_eV": 2.64, "magnetic_order": "none"}, "run_times": {"this_property": ["HSE06 single point with band energies, 2 runs (60 atoms): 38 s (8 k-points, bands at 1 k-point) and 40 s (12 k-points, bands at 6 k-points) on 32 vCPUs (AMD EPYC).", "HSE06+SOC single point with band energies (60 atoms, 8 k-points, bands at 1 k-point): 10 min on 8 vCPUs (AMD EPYC).", "Together these used 2.0 vCPU-hours."]}}